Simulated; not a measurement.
{"formula": "SrO", "space_group": "Fm-3m", "property": "point defect", "of": {"defect": "interstitial Sr"}, "method": {"name": "HSE06 supercell at one k-point, with the atoms held where r²SCAN left them after a search in PBEsol, and corrected for its size", "program": "VASP 6.6.1, with our DFT code for the band gap and the permittivities, and pydefect 0.10.1 for the correction", "known_error": "This sort of defect wasn't checked systematically, but donors' levels deeper than 0.1 eV were 0.3 eV from measured ones on average, and anion vacancies' 0.5 eV."}, "notes": ["Charges from +2 to 0 were calculated, in a supercell of 54 atoms whose images lie 10.9 Å apart. There, at one mean-value k-point, away from Γ, VASP relaxed three defect structures with PBEsol, and then, with r²SCAN, the best at each charge that the defect held. A relaxation stops, often at its first step in the second functional, once it is predicted to gain under 4 meV more in the first or 8 meV in the second, and that gain is counted. One that runs out of steps may have up to 50 meV left. The size correction (after Kumagai and Oba) uses a static permittivity of 17.0.", "Only the nearest neighbours are listed, so longer bonds may be left out.", "The remaining notes are on the crystal's structure and ground state.", "The gap in r²SCAN is typically 20 to 30% too narrow, by our tests."], "caution": "Some of these results are doubtful; see the notes after them.", "structure": {"cell": {"a": 5.16}, "sites": [["Sr", "4a", 0, 0, 0], ["O", "4b", 0.5, 0.5, 0.5]], "relaxed_in": "r²SCAN", "starting_structure": "a measured one from the Crystallography Open Database"}, "values": {"host_band_gap_eV": 4.8, "stable_charges": [2, 1, 0], "further_charges_may_be_stable": true, "transition_levels": [{"charges": "+2/+1", "above_valence_band_eV": null, "below_conduction_band_eV": null}, {"charges": "+1/0", "above_valence_band_eV": null, "below_conduction_band_eV": null}]}, "ground_state": {"method": "r²SCAN", "program": "our DFT code", "energy_above_hull_meV_per_atom": 0, "magnetic_order": "none"}, "notes_on_the_results": {"notes": ["VASP then ran HSE06 on three of the defect's structures and on the perfect cell, with the atoms held. Those are the states that were stable in r²SCAN or might become so, and the hybrid hasn't tested any other charge. The valence-band top is the perfect cell's highest level, moved by r²SCAN's step from its k-point to the true top, and the gap of 4.8 eV is HSE06's by our DFT code.", "A carrier is widely spread in the hybrid. In so small a cell its exchange with itself and the size correction then make its level too deep, so that isn't settled.", "As the Fermi level rises through the gap, the defect's charge goes from +2 to +1, then 0. (+2/+1) isn't settled, and came out 4.48 eV above the valence-band top and 0.31 eV below the conduction-band bottom. (+1/0) isn't settled, and came out 4.69 eV above the valence-band top and 0.10 eV below the conduction-band bottom. No negative state was found to be stable in the gap.", "Counting from the valence-band top, the study from r²SCAN's energies, in the same gap, has (+2/+1) shallow, about 0.096 eV from the conduction-band bottom by a hydrogen-like model; (+1/0) shallow, about 0.024 eV from the conduction-band bottom by a hydrogen-like model.", "At a charge of +2, it has 4 O at 2.28 Å and 4 Sr at 2.71 Å. At a charge of +1, with one unpaired electron and 37% of the atoms' spin on seven Sr, it has 4 O at 2.28 Å and 4 Sr at 2.71 Å. At a charge of 0, it has 4 O at 2.31 Å and 4 Sr at 2.69 Å.", "At a charge of +1 and 0 a carrier has a wide orbital, which in so small a cell gains up to 0.14 eV too much by exchange with itself, so it may be bound that much less.", "No run was made at a negative charge, since the search stops where PBEsol shows no level of the defect's own for more electrons, so such a state isn't ruled out.", "HSE06 often makes so wide a gap too narrow, by a few tenths of an eV or, in the widest, by over 2 eV, so levels may lie further from one edge or both than is given, and one just inside the true gap may be missed.", "The remaining notes are on the crystal's structure and ground state.", "Learned potentials relaxed some other structures of this formula and put them higher, and DFT didn't calculate them, so one may still be lower."]}, "run_times": {"this_property": ["Our DFT code, r²SCAN single point (2 atoms, 7×7×7 k-mesh): 2 s on 4 vCPUs (AMD EPYC).", "Our DFT code, HSE06 single point with band energies (2 atoms, 5×5×5 k-mesh, bands at 2 k-points): 4 s on 16 vCPUs (AMD EPYC).", "Our DFT code, r²SCAN single point with band energies (2 atoms, 8×8×8 k-mesh, bands at 4 k-points): 2 s on 4 vCPUs (AMD EPYC).", "Our DFT code, r²SCAN DFPT Γ-point phonons, permittivity and Born charges with their ground state (2 atoms, 7×7×7 k-mesh, 7×7×7 k-mesh for the density and further k-points of its own for the field's response): 7 s on 4 vCPUs (AMD EPYC).", "pydefect, finite-size charge corrections, 5 runs: 2 s each on 4 vCPUs, summing to 10 s.", "Its runs, timed or not, include those on the perfect crystal, and the semilocal search for the defect's structures."]}}